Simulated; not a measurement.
{"molecule": "BHFCl", "what": "The cross section and rate for the ionisation of chlorofluoroborane by electrons, with its polarisability, in the gas", "formula": "HBClF", "about": "Each species is calculated as one molecule in vacuum, in its lowest form found. Molecules are chosen to fill series, and some have never been made.", "series": ["The ions of MHFCl, in the gas"], "method": {"structure": "The lowest form found of the neutral, a singlet, from starts that the learned potential OrbMol-v2 proposed. It was relaxed in ωB97X-D3(BJ), in PySCF.", "cross_section": "The binary-encounter-Bethe (BEB) model of Kim and Rudd (Phys. Rev. A 50, 3954), a formula with no fitted constant, on the binding and kinetic energies of Hartree–Fock orbitals from PySCF 2.15.1. Those are in def2-TZVP. The level with the largest share (95%) of the orbital that ωB97X-D3(BJ)'s ion lacks is moved to ωB97M-V's vertical ionisation energy, as is any that lies above that, and the others keep Hartree–Fock's energies, which are often too deep. The rates depend strongly on those levels, so they're rougher than the peak. It's the total over all the ions that a collision gives, but leaves out excitation followed by autoionisation. Orbitals of like energies are listed together. Atoms beyond Ne have that basis uncontracted, and SBKJC core potentials, after Huo and Kim (Chem. Phys. Lett. 319, 576). Ionisation from those cores is left out.", "on_G₀W₀'s_levels": "The same sum, on ωB97X-D3(BJ)'s orbitals in that basis, with their binding energies from PySCF's G₀W₀ (density-fitted, by analytic continuation), and with no level moved. Each estimates a band of the photoelectron spectrum, without spin–orbit coupling, though beyond about 20 eV a real band often breaks up into satellites. Levels that DFT puts deeper than 40 eV only keep DFT's energies, and are marked so. A level's make-up is Löwdin's, in the free atoms' orbitals.", "dipole_and_polarisability": "ωB97M-V without its VV10 term, in PySCF, with all electrons in x2c-TZVPPall and diffuse functions. The polarisability is the electronic part alone, from the dipole in small static fields."}, "checks_against_measurements": ["On 13 measured peak cross sections of main-group molecules (etchants, CO2 and halides of Si, Ga, Ge and Sn), BEB on Hartree–Fock's levels is off by a mean of 1.54 Å² (20.6%), and it misses the limits that were set beforehand (20% in values, 50% in their differences, and 85% of those with the right sign). Its mean signed error is -9.8%, and its largest is 3.71 Å². Its differences between related molecules are 38% off, and 10 of the 11 that are clearly not zero have the right sign. On those 13, BEB on G₀W₀'s levels is off by 22.7%, and misses the limits too. On 7 more (alcohols, oxides of nitrogen and C2H2), which are too few to judge, the two are off by 12.5% and 20.6%, or 16.1% and 19.5% with a rough value for SiMe4.", "The rates, and the cross sections away from the peak, aren't checked.", "On 240 measured photoelectron bands up to 20 eV, of 50 small closed-shell molecules with no metal (matched in order), G₀W₀ is off by a mean of 0.24 eV (1.6%) and at most 1.0 eV, which passes the limit of 3% that was set beforehand. On 58 measured first bands of closed shells, many with heavy atoms, G₀W₀ is off by a mean of 0.15 eV (1.3%) and at most 0.5 eV, which passes the limit of 3% that was set beforehand. Radicals' aren't checked.", "On 16 measured polarisabilities (of hydrides, halides, three metallocenes and OsO4), ωB97M-V is off by a mean of 0.31 Å³ (3.6%), which passes the limit of 6% that was set beforehand, as do its trends. It had no case like this one, so this counts as unchecked."], "vertical_ionisation_energy_eV": {"ωB97M-V": 12.34, "PBE0-D3(BJ)": 12.23, "r²SCAN-D4": 12.12, "B2GP-PLYP-D3(BJ)": 12.38, "CCSD(T)": 12.46}, "Hartree–Fock_orbitals_[binding_eV,kinetic_eV,electrons]": [[12.9, 25.0, 2, "moved to the ionisation energy"], [13.4, 24.2, 2], [14.6, 36.6, 2], [17.8, 32.9, 2], [19.0, 78.5, 2], [19.7, 70.9, 2], [21.9, 74.9, 2], [30.7, 16.3, 2], [44.6, 103.0, 2], [210.2, 296.8, 2], [716.3, 1013.3, 2]], "BEB_cross_section_Å²": {"15 eV": 0.378, "20 eV": 1.46, "30 eV": 3.38, "50 eV": 5.15, "70 eV": 5.66, "100 eV": 5.66, "200 eV": 4.68, "500 eV": 2.84, "1000 eV": 1.75}, "its_peak": {"eV": 84, "Å²": 5.72}, "BEB_rate_coefficient_for_Maxwellian_electrons_m³_per_s": {"kT = 2 eV": {"value": 5e-17, "with_the_methods'_highest_and_lowest_ionisation_energies": [4.8e-17, 5.4e-17]}, "kT = 3 eV": {"value": 5.9e-16, "with_the_methods'_highest_and_lowest_ionisation_energies": [5.8e-16, 6.3e-16]}, "kT = 5 eV": {"value": 5.1e-15, "with_the_methods'_highest_and_lowest_ionisation_energies": [5e-15, 5.3e-15]}, "kT = 10 eV": {"value": 3.3e-14, "with_the_methods'_highest_and_lowest_ionisation_energies": [3.2e-14, 3.3e-14]}}, "on_G₀W₀'s_levels": {"G₀W₀_levels_[binding_eV,kinetic_eV,electrons,make-up]": [[12.5, 25.8, 2, "85% Cl 3p"], [13.0, 26.6, 2, "88% Cl 3p"], [13.8, 46.7, 2, "36% Cl 3p, 31% F 2p"], [16.8, 38.6, 2, "42% Cl 3p, 21% F 2p"], [17.1, 76.3, 2, "86% F 2p"], [17.7, 60.3, 2, "63% F 2p"], [20.0, 72.6, 2, "68% F 2p"], [26.3, 16.6, 2, "76% Cl 3s"], [38.7, 103.5, 2, "82% F 2s"], [189.4, 296.3, 2, "99% B 1s", "DFT's"], [674.7, 1012.8, 2, "100% F 1s", "DFT's"]], "BEB_cross_section_Å²": {"15 eV": 0.426, "20 eV": 1.63, "30 eV": 3.72, "50 eV": 5.62, "70 eV": 6.15, "100 eV": 6.15, "200 eV": 5.06, "500 eV": 3.07, "1000 eV": 1.89}, "its_peak": {"eV": 83, "Å²": 6.21}, "BEB_rate_coefficient_for_Maxwellian_electrons_m³_per_s": {"kT = 2 eV": 5.4e-17, "kT = 3 eV": 6.5e-16, "kT = 5 eV": 5.6e-15, "kT = 10 eV": 3.6e-14}, "agreement": "Its first level, at 12.50 eV, is 1% above ωB97M-V's vertical ionisation energy. Its peak is 9% above that on Hartree–Fock's levels, and its rate at kT = 3 eV is 10% above theirs."}, "in_ωB97M-V": {"dipole_moment_D": 0.73, "mean_polarisability_Å³": 4.42}, "atoms_in_ωB97X-D3(BJ)_Å": "B 0.000 0.000 0.000; H 0.229 0.748 -0.897; F 0.944 -0.306 0.867; Cl -1.584 -0.708 0.197", "run_times": ["ωB97X-D3(BJ) relaxations of a neutral species, with its vibrations, and its single points in four functionals and with spin–orbit coupling, and its ions at that structure, its Hartree–Fock orbitals and its dipole in small fields, in PySCF (4 atoms): 60 s on 4 vCPUs (AMD EPYC).", "ωB97X-D3(BJ) single points of a neutral and its cation, with the neutral's Hartree–Fock orbitals and G0W0 levels, in PySCF (4 atoms): 20 s on 4 vCPUs (AMD EPYC)."]}